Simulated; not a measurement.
{"formula": "NdSF", "space_group": "P4/nmm", "property": "lattice thermal conductivity", "of": {"temperature_K": 300}, "method": {"name": "the phonons' Boltzmann equation with three-phonon, four-phonon and isotope scattering, and wave-like tunnelling between branches, on forces from r²SCAN", "program": "Our DFT code, phono3py 4.13 and FourPhonon 1.3, with our own scripts for the force constants", "known_error": "In our test of r²SCAN near 300 K on 44 crystals that are bonded in three dimensions, it lay typically 13% above single crystals' measured values and 50% above polycrystals', and one in ten was off by a factor of 2."}, "notes": ["The conductivity is a mean over directions, for the perfect lattice as it is at 0 K, whether or not that survives to this temperature.", "The force constants were fitted to the forces in 108 randomly displaced supercells, with Born charges found by perturbation theory in our DFT code with r²SCAN.", "The strongest bonds set the cubic forces' share, which says little of a loosely held atom.", "The carriers' medians are weighted by the heat that each mode carries, and that of the free path needn't be the product of the other two. These medians follow whichever modes still carry the heat, so more scattering can raise them.", "Branches are counted from the lowest at each wavevector.", "The phonons' mesh has 2,025 wavevectors, and a listed mode's share of the heat is that of all its equivalent wavevectors together. The modes nearest Γ also stand for the longer waves that the mesh misses, so their shares, and those of the lowest frequencies, depend on the mesh.", "Tunnelling between branches is in the conductivity, and is left out of the shares of the heat and of the medians.", "The 4f levels of Nd, which scatter phonons and hold heat in a real crystal, are left out.", "Wavevectors q are in the reciprocal axes of the conventional cell.", "Our tests of these vibrations against measurement had no crystal with a partly filled 4f shell in the core.", "The remaining notes are on the crystal's structure and ground state.", "Nd is calculated as trivalent, with its 4f electrons held in the core, so their moment and levels are left out. Its PAW file is pslibrary's, regenerated with an added f projector that was set by agreement with VASP.", "The gap in r²SCAN is typically 20 to 30% too narrow, by our tests."], "structure": {"origin_choice": 2, "cell": {"a": 3.946, "c": 6.935}, "sites": [["Nd", "2c", 0.25, 0.25, 0.2281], ["S", "2c", 0.25, 0.25, 0.6487], ["F", "2a", 0.75, 0.25, 0]], "relaxed_in": "r²SCAN", "starting_structure": "a measured one from the Crystallography Open Database"}, "values": {"conductivity_W_per_m_K": 5.6, "conductivity_by_axis_W_per_m_K": {"a": 5.9, "b": 5.9, "c": 5.0}, "isotopically_pure_conductivity_W_per_m_K": 5.6, "conductivity_in_100_nm_grains_W_per_m_K": 3.9, "conductivity_by_axis_within_one_100_nm_grain_W_per_m_K": {"a": 4.1, "b": 4.1, "c": 3.5}, "frequency_below_which_heat_is_carried_in_100_nm_grains_cm-1": {"50%": 82, "90%": 222}, "percent_of_heat_by_the_lowest_three_branches_in_100_nm_grains": 66, "lattice_thermal_diffusivity_mm2_per_s": 2.7, "isochoric_heat_capacity_MJ_per_m3_K": 2.09, "heat_carriers": {"median_free_path_nm": 27, "median_speed_km_per_s": 2.8, "median_lifetime_ps": 8.8, "percent_of_heat_capacity_that_carries_half_the_heat": 1.4}, "frequency_below_which_heat_is_carried_cm-1": {"50%": 67, "90%": 164}, "percent_of_heat_by_frequency_cm-1": {"0 to 25": 10, "25 to 50": 25, "50 to 75": 24, "75 to 100": 15, "100 to 125": 9, "125 to 150": 5, "150 to 175": 3, "175 to 200": 1, "200 to 225": 2, "225 to 250": 2, "over 250": 5}, "percent_of_heat_by_branch": {"1": 23, "2": 22, "3": 30, "4": 6, "5": 7, "6": 2, "7 to 18": 9}, "modes_that_carry_the_most_heat": [{"branch": 3, "at": "q = (1/15, 0, 0)", "equivalent_wavevectors": 4, "frequency_cm-1": 31, "speed_km_per_s": 5.4, "lifetime_ps": 64, "percent_of_heat": 4.9}, {"branch": 3, "at": "q = (1/15, 0, 1/9)", "equivalent_wavevectors": 8, "frequency_cm-1": 42, "speed_km_per_s": 5.3, "lifetime_ps": 26, "percent_of_heat": 3.2}, {"branch": 1, "at": "q = (1/15, 0, 1/9)", "equivalent_wavevectors": 8, "frequency_cm-1": 21, "speed_km_per_s": 2.7, "lifetime_ps": 84, "percent_of_heat": 2.8}, {"branch": 3, "at": "q = (0, 0, 1/9)", "equivalent_wavevectors": 2, "frequency_cm-1": 27, "speed_km_per_s": 5.1, "lifetime_ps": 78, "percent_of_heat": 2.4}, {"branch": 3, "at": "q = (1/15, 1/15, 0)", "equivalent_wavevectors": 4, "frequency_cm-1": 45, "speed_km_per_s": 5.4, "lifetime_ps": 31, "percent_of_heat": 2.0}, {"branch": 3, "at": "q = (1/15, 1/15, 1/9)", "equivalent_wavevectors": 8, "frequency_cm-1": 53, "speed_km_per_s": 5.3, "lifetime_ps": 16, "percent_of_heat": 1.8}, {"branch": 3, "at": "q = (2/15, 1/15, 1/9)", "equivalent_wavevectors": 16, "frequency_cm-1": 74, "speed_km_per_s": 5.0, "lifetime_ps": 11, "percent_of_heat": 1.8}, {"branch": 1, "at": "q = (1/15, 0, 0)", "equivalent_wavevectors": 4, "frequency_cm-1": 17, "speed_km_per_s": 3.0, "lifetime_ps": 62, "percent_of_heat": 1.5}], "heat_capacity_weighted_anharmonic_linewidth_percent_of_frequency": 2.0, "cubic_forces_at_classical_thermal_displacements_percent_of_harmonic": 15, "four_phonon_percent_of_heat_carrying_phonons_scattering": 5, "tunnelling_percent_of_conductivity": 3}, "ground_state": {"method": "r²SCAN", "program": "our DFT code", "energy_above_hull_meV_per_atom": 0, "magnetic_order_without_4f_moments": "none"}, "notes_on_the_results": {"notes": ["The conductivity would be 5% higher without four-phonon scattering, and 2% lower in the relaxation-time approximation.", "Our own correction for the longest sound waves, which phono3py's mesh samples poorly, gives 10% of the conductivity.", "The grains' walls are taken to scatter every phonon. The conductivity in grains includes 0.16 W/(m K) of tunnelling, which was calculated again with the walls' scattering added to the modes' widths. The values by axis within one grain include tunnelling.", "By the fitted force constants, the lowest optical mode at Γ is 93 cm⁻¹, moving the atoms mostly perpendicular to c, with 95% of its kinetic energy on Nd; and the lowest mode of the waves that double the cell, at Z, is 60 cm⁻¹, moving the atoms mostly perpendicular to c, with 84% of its kinetic energy on Nd. A mode can be low because its atoms are heavy, so these shares needn't show which atom is held most loosely.", "A separate calculation of its harmonic spectrum, by frozen waves, found no imaginary mode at its own wavevectors."]}, "run_times": {"this_property": ["Drawing of randomly displaced supercells: 1 s on 4 vCPUs (AMD EPYC).", "Our DFT code, r²SCAN single point, 106 runs: from 8 s (18 atoms, 12 k-points) to 25 s (30 atoms, 15 k-points) on 4 vCPUs, summing to 26 min.", "Our DFT code, r²SCAN single point, 6 runs (30 atoms): from 8 s (20 k-points) to 13 s (3×3×3 k-mesh) on 16 vCPUs (AMD EPYC), summing to 62 s.", "Our DFT code, r²SCAN DFPT permittivity and Born charges with their ground state (6 atoms, 128 k-points, 128-point k-mesh for the field's response in a reduced basis, 1,008-point k-mesh for the sum of the electric susceptibility): 97 s on 4 vCPUs (AMD EPYC).", "phono3py and FourPhonon, phonon Boltzmann transport with three-phonon scattering and randomly sampled four-phonon processes, after a fit of force constants to given forces (6 atoms, 2,025 three-phonon q-points): 4.9 min on 16 vCPUs (AMD EPYC).", "Together these used 3.4 vCPU-hours."]}}